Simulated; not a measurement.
{"what": "Modifying a surface, as before an etch: N replaced by 3 F, on bare β-Si₃N₄(10-10)", "coverage": "8 exchanges in the cell, which is 6.0 per nm², or 4/3 for each (1×1) cell of the unreconstructed face", "series": "The coverage changes, through 1, 2, 3, 4, 6 and 8 in the cell.", "method": "Plane-wave PAW DFT in our DFT code, with a smooth cutoff centred on 570 eV, a Γ-centred 2×2 mesh, a dipole correction, and Gaussian smearing of 0.02 eV, extrapolated to zero. Slabs and gases were relaxed in r²SCAN+rVV10. RPBE, rev-vdW-DF2 and HSE06 are single points on the r²SCAN+rVV10 structures and lattice, and of those only rev-vdW-DF2 has dispersion. The cell keeps the untreated lattice, so a modified layer can be strained. Energies have no zero-point, thermal or spin–orbit terms, and none is a barrier. Each slab's energy had a search for lower electronic states, spin-polarised ones included (a lighter one in HSE06). Each gas is the lowest of a few shapes, in each functional's own lowest spin, which needn't be the measured ground state.", "starting_surface": "H₁₂N₄₈Si₃₆, over 132.4 Å². The slab was cut from the bulk crystal, with six planes of Si. Its lowest layers are held at the bulk's places, and their cut bonds are capped with H. Its top was annealed with the learned potential PET-MAD-S 1.6, and r²SCAN+rVV10 then chose among several forms. This is the cleaved face, on which half of the threefold Si atoms have sunk towards a fourth N. It has states in the gap.", "search": "Basin hopping with short anneals, on the learned potentials PET-MAD-XS and PET-MAD-S (1.6), which have no spin, tried 16,549 structures, with the added atoms on the surface, in its bonds and beneath it. From the lowest, 200 more were tried on another learned potential. The surface's own atoms could move, but none was added or lost beyond the exchange, which fixes only the net composition. A structure didn't count if a molecule had come off, if two like added atoms had bonded, if one lay among the held atoms, or if it stood over 6 Å above the starting top. DFT calculated 20 of them and relaxed 17, with PET-MAD-S choosing the optimiser's steps. The lowest in this cell needn't be the real surface's form, nor one that it can reach.", "known_errors": "This surface's values haven't been checked against measurements. On elemental metals, r²SCAN+rVV10 overbound 14 measured adatoms by a mean 12% of their bonds (0.41 eV), and RPBE erred by 5%. Against nine measured enthalpies of reactions among main-group gases, the bare electronic energies were off by a mean 2% (0.16 eV) in r²SCAN+rVV10, 8% in RPBE, 5% in rev-vdW-DF2 and 2% in HSE06. Against four of tungsten's fluorides, which also lack spin–orbit coupling, r²SCAN+rVV10 overbound by a mean 7% (0.9 eV). Removal energies haven't been checked against measurements, and aren't etch rates. They can jump by several eV between coverages, with how well the hole heals. Of about 1,600 whose remaining atoms another calculation also reached, a fifth were over 10% lower with the rest in its lowest known form. RPBE's removal energies can be far below the others'. In one test each on Si, TiN and HfO₂, relaxing the slabs in RPBE at its own volume raised them by 1, 5 and 19% (up to 0.65 eV), which closed under a fifth of that difference. A second search, twice as hard and from another seed, ended over 0.05 eV a cell above or below the first in 3 of 78 plain overlayers, and in 33 of 76 rebuilt layers. Those 33 differed by a median 3% of the mean reaction energy (0.04 eV), and four by over 10%. On the same structures and one k-point, VASP differed from our DFT code by a mean 0.7% in both 173 reaction energies (0.01 eV) and 100 removal energies (0.03 eV). Lower structures can still have been missed. A rebuilt layer's shift of levels depends on the structure that its search ended in, which all the methods share. In 76 such layers a second search moved it by a mean 22% (0.24 eV) in r²SCAN+rVV10, and by up to 2 eV, with a change of sign. It moved 78 plain overlayers' shifts by a mean 4%, and seven of those by 0.05 to 0.5 eV.", "lowest_structure_in_r²SCAN+rVV10": "Back bonds broken in the cell, besides those of the atoms that were exchanged: 11. Added atoms that lie beneath a neighbour: 6. Atoms other than H, N, O, S and halogens that lie over 1.2 Å from the starting places that they best match: 12 Si (up to 4.8 Å; 10 lifted by over 1.5 Å, and at most 4.1). With so many moved, another matching of the atoms could give far fewer broken and new bonds. New bonds among the surface's own atoms: 14 Si–N.", "reaction_energies_eV (negative is downhill)": [{"reaction": "N(surface) + 3 HF(g) → 3 F(surface) + NH₃(g)", "mean_from_the_starting_surface": {"r²SCAN+rVV10": -5.17, "RPBE": -4.68, "rev-vdW-DF2": -4.72, "HSE06": -4.93}, "methods_on_its_sign": "they agree", "mean_from_6_to_8_in_the_cell": {"r²SCAN+rVV10": -3.04, "RPBE": -2.57, "rev-vdW-DF2": -2.66, "HSE06": -2.77}}, {"reaction": "N(surface) + 3/2 F₂(g) → 3 F(surface) + 1/2 N₂(g)", "mean_from_the_starting_surface": {"r²SCAN+rVV10": -12.61, "RPBE": -11.98, "rev-vdW-DF2": -12.01, "HSE06": -12.55}, "methods_on_its_sign": "they agree"}], "taking_off_an_atom": {"about": "The energy to take one atom of the surface into the gas, alone or with ligands from within 5 Å. PET-MAD-S ranked up to 12 unlike atoms that have enough within that reach, mostly with only their own and the nearest others, and DFT relaxed what the easiest of those left behind. That had no further search, so each value is an upper bound on its reaction's energy in this cell. A lone atom was taken from a modified site. Bonds and moves are net changes, since a like atom can drop into the hole. Only these products were tried.", "from_this_surface": [{"leaves_as": "SiF₄(g)", "its_unpaired_electrons_in_r²SCAN+rVV10": 0, "energy_eV": {"r²SCAN+rVV10": 3.1, "RPBE": 2.23, "rev-vdW-DF2": 2.79, "HSE06": 2.75}, "methods_on_the_sign": "they agree", "bonds_cut": {"Si–N": 1, "Si–F": 1}, "its_ligands": "It had 3 of its 4 ligands, and took 1 from other atoms.", "atoms_tried": 7, "largest_move_of_the_rest_Å": 1.28}]}, "the_modified_layer": {"about": "All in r²SCAN+rVV10, as means over each group. For the surface's own atoms, two numbers are the values before and after the modification. Bonds are judged by distance. A back bond joins two of the starting surface's atoms, other than H and terminal groups, and counts as broken once it's 25% longer or another atom has gone into it. ICOHP (more negative for a stronger covalent bond, and not a bond energy) and the bond order ICOBI come from our DFT code's own, still provisional projection, and compare only between bonds of the same elements. Bader's charges are left out where their basins are in doubt. Löwdin's depend on the projection, and show only trends.", "added_atoms": [{"atoms": "18 F, bonded to 1 Si", "height_over_those_Å": 0.91, "Bader_charge_e": -0.86, "Löwdin_charge_e": -0.46, "F–Si": {"length_Å": 1.569, "ICOHP_eV": -9.18, "ICOBI": 0.69}}, {"atoms": "6 F, bonded to 1 Si, with at least one of those over 0.6 Å above it", "height_over_those_Å": -0.95, "Bader_charge_e": -0.87, "Löwdin_charge_e": -0.47, "F–Si": {"length_Å": 1.574, "ICOHP_eV": -9.09, "ICOBI": 0.68}}], "lowest_and_highest_added_atom_over_the_starting_top_Å": [-0.18, 4.43], "mean_distance_to_the_nearest_like_added_atom_Å": {"F": 2.59}, "the_surface's_atoms": [{"atoms": "4 lifted Si, bonded to 1 F of the added atoms", "rise_Å": 1.75, "Bader_charge_e": [3.2, 3.26], "change_of_Löwdin_charge_e": 0.19, "back_bonds_an_atom": {"before": 4.0, "kept": 2.0, "broken": 1.0, "lost_in_the_exchange": 1.0, "new": {"N": 1.0}}, "kept_back_bonds": {"to": "N", "length_Å": [1.698, 1.728], "ICOHP_eV": [-8.9, -8.17], "ICOBI": [0.898, 0.788]}}, {"atoms": "1 Si, bonded to 2 F of the added atoms", "rise_Å": 1.1, "Bader_charge_e": [3.12, 3.31], "change_of_Löwdin_charge_e": 0.27, "back_bonds_an_atom": {"before": 3.0, "kept": 0.0, "lost_in_the_exchange": 3.0, "new": {"N": 2.0}}}, {"atoms": "3 lifted Si, bonded to 2 F of the added atoms", "rise_Å": 1.83, "Bader_charge_e": [3.17, 3.31], "change_of_Löwdin_charge_e": 0.34, "back_bonds_an_atom": {"before": 4.0, "kept": 1.3, "broken": 1.7, "lost_in_the_exchange": 1.0, "new": {"N": 0.7}}, "kept_back_bonds": {"to": "N", "length_Å": [1.776, 1.72], "ICOHP_eV": [-7.3, -8.17], "ICOBI": [0.69, 0.782]}}, {"atoms": "1 Si, bonded to 3 F of the added atoms", "rise_Å": 1.29, "Bader_charge_e": [3.12, 3.35], "change_of_Löwdin_charge_e": 0.42, "back_bonds_an_atom": {"before": 3.0, "kept": 1.0, "lost_in_the_exchange": 2.0}, "kept_back_bonds": {"to": "N", "length_Å": [1.63, 1.704], "ICOHP_eV": [-10.0, -8.53], "ICOBI": [1.103, 0.801]}}, {"atoms": "3 lifted Si, bonded to 3 F of the added atoms", "rise_Å": 3.16, "Bader_charge_e": [3.11, 3.35], "change_of_Löwdin_charge_e": 0.47, "back_bonds_an_atom": {"before": 3.7, "kept": 1.0, "broken": 0.7, "lost_in_the_exchange": 2.0}, "kept_back_bonds": {"to": "N", "length_Å": [1.66, 1.714], "ICOHP_eV": [-9.67, -8.3], "ICOBI": [1.052, 0.781]}}], "broken_back_bonds_in_the_cell": 11}, "levels_eV": {"about": "The edges are the highest filled and lowest empty levels on the mesh, from the vacuum over the top face. The whole slab's are often states of its untreated back, so the upper half's take only levels with a third or more of their weight above about the starting slab's middle, and can jump by 1 eV or more as a level crosses that share. They are a thin slab's, which may be surface states, and aren't the bulk's ionisation energy or electron affinity.", "edges": {"r²SCAN+rVV10": {"before": {"whole_slab": [-5.14, -3.24], "upper_half": [-5.14, -3.24]}, "after": {"whole_slab": [-7.47, -3.34], "upper_half": [-8.01, -2.45]}}, "HSE06": {"before": {"whole_slab": [-5.7, -2.94], "upper_half": [-5.7, -2.94]}, "after": {"whole_slab": [-8.21, -3.21], "upper_half": [-8.75, -2.77]}}}, "rise_of_the_vacuum_level_over_the_held_atoms'_potential": {"r²SCAN+rVV10": 0.83, "RPBE": 0.83, "rev-vdW-DF2": 0.79, "HSE06": 0.89}}, "other_structures": {"others_that_r²SCAN+rVV10_relaxed_to_within_0.01_to_0.2_eV_a_cell": 8, "some_with_other_sites_or_bonds (which needn't be the next lowest)": [{"r²SCAN+rVV10_energy_above_this_one_eV_a_cell": 4.97, "added_atoms": "24 F bonded to 1 Si. Broken bonds of the surface's own: 0. New ones: 5."}]}, "structure": {"about": "Relaxed in r²SCAN+rVV10, in Cartesian Å, and without its 36 deepest atoms.", "cell": [[11.558, 0.0, 0.0], [-1.572, 11.451, 0.0], [0.0, 0.0, 26.0]], "added": ["F 7.40 1.72 12.81", "F 0.85 7.46 12.80", "F 4.88 1.51 12.59", "F 9.89 7.25 12.58", "F 6.05 3.68 11.92", "F -0.49 9.41 11.90", "F 10.92 0.32 11.09", "F 4.36 6.05 11.08", "F 0.77 4.11 10.76", "F 5.76 9.83 10.76", "F 3.44 2.85 10.66", "F 8.44 8.58 10.66", "F 9.47 5.41 10.56", "F 2.90 11.13 10.56", "F 8.77 2.72 10.50", "F 2.21 8.45 10.49", "F 6.84 6.74 9.98", "F 1.84 1.01 9.98", "F 10.94 1.63 8.89", "F 4.38 7.35 8.88", "F 9.56 10.54 8.87", "F 4.57 4.81 8.87", "F 7.74 2.45 8.21", "F 1.19 8.17 8.20"], "others": ["Si 6.16 2.12 11.94", "Si -0.39 7.86 11.93", "N 6.38 1.51 10.34", "N -0.18 7.24 10.33", "Si 7.91 1.75 9.61", "Si 1.36 7.48 9.60", "Si 10.47 0.31 9.60", "Si 3.90 6.03 9.59", "Si 5.28 0.49 9.48", "Si 10.28 6.22 9.48", "N 8.77 0.26 9.45", "N 2.21 5.99 9.45", "Si 7.81 7.84 9.41", "Si 2.81 2.11 9.41", "Si 6.17 10.34 9.32", "Si 1.18 4.61 9.32", "N 4.08 1.33 8.54", "N 9.08 7.06 8.54", "N 4.73 10.92 8.53", "N -0.27 5.19 8.53", "N 6.93 9.01 8.52", "N 1.93 3.28 8.51", "Si 8.95 6.92 6.83", "Si 3.96 1.19 6.83", "Si 4.55 10.72 6.82", "Si -0.44 5.00 6.82", "Si 6.75 8.83 6.82", "Si 1.76 3.10 6.82", "N 7.30 7.24 6.35", "N 2.31 1.51 6.35", "N 9.48 5.33 6.34", "N 2.92 11.05 6.34", "N 5.11 9.14 6.34", "N 0.12 3.42 6.34", "N 4.95 2.37 5.95", "N 9.94 8.09 5.95", "N 2.76 4.28 5.95", "N 7.75 10.01 5.95", "N 7.13 0.45 5.94", "N 0.56 6.18 5.94", "Si 6.14 1.52 5.00", "Si 6.75 11.06 5.00", "Si 3.95 3.42 5.00", "Si 8.94 9.15 5.00", "Si -0.43 7.24 5.00", "Si 1.76 5.33 5.00", "Si 2.61 10.73 4.63", "Si 4.80 8.82 4.63", "Si 2.00 1.19 4.63", "Si 6.99 6.91 4.63", "Si 9.18 5.00 4.63", "Si -0.19 3.10 4.63"]}, "run_times": ["r²SCAN+rVV10 relaxation of the starting surface in our DFT code, with other functionals' single points (96 atoms): 328 s on 16 vCPUs (AMD EPYC).", "r²SCAN+rVV10 relaxations of a gas in our DFT code, with other functionals' single points, 5 runs (2 to 5 atoms): 56 to 1,851 s each on 8 vCPUs (AMD EPYC).", "relaxations with the treatment undone, on the learned potential PET-MAD-S (1.6): 193 s on 16 vCPUs (Intel Xeon).", "HSE06 single points in our DFT code, from r²SCAN+rVV10's states, 2 runs (96 to 107 atoms): 635 to 1,361 s each on 32 vCPUs (AMD EPYC 9755, Intel Xeon).", "basin hopping on the learned potentials PET-MAD-XS and PET-MAD-S (1.6), 2 runs (112 atoms): 2,886 to 4,019 s each on 16 vCPUs (AMD EPYC).", "random changes to structures, with no calculation: 7 s on 4 vCPUs (Intel Xeon).", "relaxations with a learned potential, and not DFT (112 atoms): 42 s on one shared H100.", "r²SCAN+rVV10 relaxations of a coverage's candidates in our DFT code, with other functionals' single points (112 atoms): 7,567 s on 16 vCPUs (Intel Xeon).", "r²SCAN+rVV10 relaxations of the surfaces that products leave behind, in our DFT code, with other functionals' single points (107 atoms): 485 s on 16 vCPUs (Intel Xeon)."]}